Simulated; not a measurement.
{"series": "Guests making the same hops into vacancies of amorphous Ta₅₀C₂₅N₂₅, in which only the guest changes", "guest": "Y", "host": "amorphous Ta₅₀C₂₅N₂₅", "what": "One Y atom on a site of Ta, hopping into a vacancy of that site's element beside it. A real glass needn't diffuse by vacancies, which can close up, above all when it's warm.", "method": "Plane-wave PAW DFT in our DFT code, in neutral cells at the host's own lattice, with a Gaussian smearing of 0.1 eV and no vibrational terms. r²SCAN relaxed the atoms to about 0.025 eV/Å, and ran climbing-image elastic bands to 0.06, at the one k-point (¼, ¼, ¼) and without the program's default test that a top has only one unstable direction. Its energies are single points with a search for lower electronic states, on a shifted 2×2×2 mesh, with a smooth cutoff centred on 510 eV, and are extrapolated to no smearing. PBEsol and RPBE have the same structures, scaled to the host's volume in that functional, with no relaxation or search of their own, so a very low barrier can come out negative. They start from r²SCAN's state, or for a foreign guest from V to Ni afresh, with a moment on it.", "search": "The learned potential PET-MAD-S 1.6 tried 24 random vacancies, each with up to three of its nearest like atoms. 22 stayed open at both ends of a hop with a barrier, and each took its easiest such hop. r²SCAN ran 12 of them for the host's own atom, and these are among those that it confirmed. So they aren't a fair sample of all its sites, and probably favour that atom over a guest. A guest starts from that atom's band. The potential also relaxed three bowed paths for it, and r²SCAN ran the lowest that went another way, if that was about as low. Other neighbours' hops, and the vacancy's way back round the guest, weren't tried.", "definitions": "The substitution energy is that of exchanging a host atom for the guest, with both elements as reservoirs. It and the binding count from any lower state to which the host relaxed once its atom was put back (host_settled_by_eV). A vacancy's formation energy is against its own element too. The binding is positive where the guest makes the vacancy cheaper to form. The barrier is the path's top over its start. The activation over the host's own atom is the guest's barrier, less that atom's on the same hop and less the binding. An element's reference is its crystal, relaxed in each functional: hexagonal close-packed Y (μB an atom: 0.7 in r²SCAN, though the real metal is no magnet); body-centred cubic Ta. A rate is (kT/h) exp(−barrier/kT), with that prefactor assumed, for a guest that is already at the start. It ignores the hop back, and so is no rate of diffusion. Neighbours lie within 0.45 Å of the sum of the two covalent radii. Charges and volumes are Bader's, and are null where the program warned of unstable basins at or beside the guest, and for Be, whose charges proved erratic. Moments are Hirshfeld's, and in a host that is otherwise no magnet a small one on the cell alone may be an artefact. atoms_near lists those within 3.6 Å of the guest, by their x, y and z from it in Å. band is at the one k-point, and gives each image's distance of the guest from its start in Å, and its energy in eV. Of the other bands, an unfinished one was usually stopped as too high, so its top is no saddle, and one to no well ends under 0.05 eV below its top. band's_warnings are the program's own codes. estimated_change_at_a_relaxed_volume_eV comes from the pressures and the bulk modulus, and isn't included in any value.", "lab_check": "This sort of host hasn't been checked. In metallic glasses, changes between guests in the main method's mean activation over the host's own atom missed those in measured activation energies of diffusion by 105% of their size.", "known_errors": "Sites differ, and one guest's barriers in one host scatter by a median 60% of their mean. A missed path leaves a barrier too high. Twice as many bowed paths from another seed moved 48 barriers by a mean of 0.000 eV (0.0% of their mean size). Going from the one k-point to the mesh moved 1309 barriers of voids and vacancies by a mean of 0.05 eV (5% of their mean size), and a 3×3×3 mesh then moved 16 voids' barriers by a mean of 0.02 eV (1% of their mean size). VASP's r²SCAN, on the same structures, differed from 23 barriers by a mean of 0.005 eV (0.5% of their mean size). The test of a top's order left 13 voids' barriers unchanged, 12 of them in metallic glasses. Three more, in trial cells of nitrides, gave no comparison, as the repeat found a lower start. No larger cell was tried.", "the_host": {"cells": "3 periodic cells with no surface, chosen from four or five for a low energy and no strong Bragg peak, though so small a cell can be partly ordered or demixed. Learned potentials quenched them from the melt (NEP89, under 1 GPa, at about 800 K/ps; PET-MAD-S 1.6 at about 400 K/ps), with springs to keep hot anions from pairing. The learned PET-MAD-S 1.6 annealed each briefly and kept whichever of 370 or more local disturbances, swaps of unlike atoms among them, lowered it, and r²SCAN relaxed it to about zero stress. Such a glass can still settle further, and a deposited film can be more porous, less pure or crystalline.", "atoms_in_a_cell": {"C": 28, "N": 28, "Ta": 56}, "in_r²SCAN_without_spin": {"density_g_cm3": 13.26, "one_cell's_rough_bulk_modulus_GPa": 240, "states_at_the_Fermi_level_per_eV_and_atom": 0.29, "mean_Bader_charges_e": {"C": -1.75, "N": -1.7, "Ta": 1.73}}}, "over_the_hops": {"on_Ta_sites": {"substitution_energy_eV": {"count": 4, "mean": {"r²SCAN": 0.62, "PBEsol": 0.68, "RPBE": 0.6}, "r²SCAN's_range": [-0.34, 1.87], "r²SCAN's_standard_error": 0.52, "methods'_agreement_beyond_0.05_eV": {"on_each_member's_sign": {"agree": 3, "disagree": 0, "too_close_to_tell": 1}, "on_each_pair's_order": {"agree": 6, "disagree": 0}}}, "binding_to_the_vacancy_eV": {"count": 1, "mean": {"r²SCAN": 0.41, "PBEsol": 0.44, "RPBE": 0.38}, "methods'_agreement_beyond_0.05_eV": {"on_each_member's_sign": {"agree": 1, "disagree": 0}}}, "barrier_eV": {"count": 1, "mean": {"r²SCAN": 1.04, "PBEsol": 1.05, "RPBE": 0.93}, "methods'_agreement_beyond_0.05_eV": {"on_each_member's_sign": {"agree": 1, "disagree": 0}}}, "activation_over_the_host's_own_atom_eV": {"count": 1, "mean": {"r²SCAN": -1.12, "PBEsol": -1.18, "RPBE": -1.06}, "methods'_agreement_beyond_0.05_eV": {"on_each_member's_sign": {"agree": 1, "disagree": 0}}}}}, "hops": [{"hop": 1, "cell": 1, "between_sites_of": "Ta", "no_barrier": "From both sites the guest relaxed to within 1 Å of one place, so it makes no hop between them.", "no_binding": "The guest's places with and without the vacancy are 2.4 Å apart, so the difference between two sites would count as binding.", "doubts": ["At the start, the guest lies over 1 Å from its place in the hop of the host's own atom."], "substitution_energy_eV": {"r²SCAN": 1.87, "PBEsol": 1.72, "RPBE": 1.74}, "barrier_of_the_host's_own_atom_eV": {"r²SCAN": 1.54, "PBEsol": 1.58, "RPBE": 1.54}, "vacancy's_formation_energy_with_no_guest_eV": {"r²SCAN": 2.7, "PBEsol": 3.16, "RPBE": 2.43}, "in_r²SCAN": {"with_no_vacancy": {"distance_from_the_site_Å": 0.1, "neighbours": {"C": {"count": 3, "shortest_Å": 2.24, "mean_Å": 2.29}, "Ta": {"count": 11, "shortest_Å": 2.86, "mean_Å": 3.13}}, "charge_e": 1.4, "volume_Å³": 13.2, "moment_μB": 0.0}, "at_the_start": {"neighbours": {"C": {"count": 3, "shortest_Å": 2.41, "mean_Å": 2.48}, "N": {"count": 2, "shortest_Å": 2.24, "mean_Å": 2.41}, "Ta": {"count": 11, "shortest_Å": 3.12, "mean_Å": 3.51}}, "charge_e": 1.87, "volume_Å³": 14.1, "moment_μB": 0.0, "atoms_near": "N 1.64 -1.02 -1.13; C -1.46 1.43 1.27; C -0.77 1.37 -1.87; N 1.45 2.12 0.19; C -1.89 -1.57 -0.82; Ta -2.16 -0.02 -2.25; Ta 2.07 -2.53 0.20; Ta 0.10 2.93 1.52; Ta -0.53 0.26 3.25; Ta -1.33 -3.20 0.26; Ta -2.25 2.58 -0.61; Ta 2.62 1.17 2.00; C 3.24 -0.91 1.09; Ta 0.36 3.16 -1.62"}}}, {"hop": 2, "cell": 2, "between_sites_of": "Ta", "no_barrier": "The guest hardly rests at its start, as its path rises by under 0.05 eV, on the band or in the single points.", "no_binding": "The pair falls from its start with hardly any barrier, so that is no resting place.", "substitution_energy_eV": {"r²SCAN": -0.34, "PBEsol": -0.16, "RPBE": -0.26}, "barrier_of_the_host's_own_atom_eV": {"r²SCAN": 1.11, "PBEsol": 1.12, "RPBE": 0.91}, "vacancy's_formation_energy_with_no_guest_eV": {"r²SCAN": 2.4, "PBEsol": 2.93, "RPBE": 2.15}, "in_r²SCAN": {"with_no_vacancy": {"distance_from_the_site_Å": 0.1, "neighbours": {"C": {"count": 4, "shortest_Å": 2.4, "mean_Å": 2.5}, "N": {"count": 2, "shortest_Å": 2.26, "mean_Å": 2.27}, "Ta": {"count": 11, "shortest_Å": 2.85, "mean_Å": 3.26}}, "charge_e": 1.73, "volume_Å³": 12.0, "moment_μB": 0.0}, "at_the_start": {"neighbours": {"C": {"count": 4, "shortest_Å": 2.36, "mean_Å": 2.46}, "N": {"count": 2, "shortest_Å": 2.52, "mean_Å": 2.61}, "Ta": {"count": 10, "shortest_Å": 3.0, "mean_Å": 3.37}}, "charge_e": 1.88, "volume_Å³": 13.7, "moment_μB": 0.0, "atoms_near": "C 0.33 1.79 1.51; C -0.13 1.66 -1.80; C 0.07 -2.46 0.49; C 0.74 -1.30 -2.01; N -2.19 -0.48 -1.16; N -2.15 -0.57 1.53; Ta -1.07 -2.46 -1.34; Ta -2.04 1.45 2.04; Ta 1.26 0.51 2.94; Ta -0.29 3.24 -0.08; Ta -0.55 -0.06 -3.21; Ta 1.54 -2.17 1.93; Ta 1.95 -2.67 -0.98; C 3.07 -1.53 0.47; C 0.76 2.77 -2.04; Ta -2.94 1.52 -1.28; Ta -1.43 -2.53 2.10"}}}, {"hop": 3, "cell": 2, "between_sites_of": "Ta", "no_barrier": "From both sites the guest relaxed to within 1 Å of one place, so it makes no hop between them.", "no_binding": "The guest's places with and without the vacancy are 2.4 Å apart, so the difference between two sites would count as binding.", "doubts": ["At the start, the guest lies over 1 Å from its place in the hop of the host's own atom."], "substitution_energy_eV": {"r²SCAN": 1.06, "PBEsol": 1.12, "RPBE": 1.03}, "barrier_of_the_host's_own_atom_eV": {"r²SCAN": 0.99, "PBEsol": 0.83, "RPBE": 0.94}, "vacancy's_formation_energy_with_no_guest_eV": {"r²SCAN": 2.45, "PBEsol": 3.0, "RPBE": 2.22}, "in_r²SCAN": {"with_no_vacancy": {"distance_from_the_site_Å": 0.2, "neighbours": {"C": {"count": 4, "shortest_Å": 2.24, "mean_Å": 2.45}, "N": {"count": 1, "shortest_Å": 2.21, "mean_Å": 2.21}, "Ta": {"count": 11, "shortest_Å": 2.96, "mean_Å": 3.16}}, "charge_e": 1.57, "volume_Å³": 12.5, "moment_μB": 0.0}, "at_the_start": {"neighbours": {"C": {"count": 3, "shortest_Å": 2.33, "mean_Å": 2.41}, "N": {"count": 2, "shortest_Å": 2.27, "mean_Å": 2.42}, "Ta": {"count": 11, "shortest_Å": 2.99, "mean_Å": 3.33}}, "charge_e": 1.79, "volume_Å³": 13.1, "moment_μB": 0.0}}}, {"hop": 4, "cell": 3, "between_sites_of": "Ta", "barrier_eV": {"r²SCAN": 1.04, "PBEsol": 1.05, "RPBE": 0.93}, "end_over_start_eV": {"r²SCAN": -0.25, "PBEsol": -0.24, "RPBE": -0.33}, "substitution_energy_eV": {"r²SCAN": -0.11, "PBEsol": 0.05, "RPBE": -0.11}, "binding_to_the_vacancy_eV": {"r²SCAN": 0.41, "PBEsol": 0.44, "RPBE": 0.38}, "activation_over_the_host's_own_atom_eV": {"r²SCAN": -1.12, "PBEsol": -1.18, "RPBE": -1.06}, "barrier_of_the_host's_own_atom_eV": {"r²SCAN": 1.76, "PBEsol": 1.78, "RPBE": 1.61}, "vacancy's_formation_energy_with_no_guest_eV": {"PBEsol": 3.62, "RPBE": 2.88}, "log10_of_the_hop's_rate_per_s": {"100 °C": {"r²SCAN": -1.2, "PBEsol": -1.3, "RPBE": 0.3, "spread": 1.6}, "400 °C": {"r²SCAN": 5.3, "PBEsol": 5.3, "RPBE": 6.2, "spread": 0.9}}, "in_r²SCAN": {"with_no_vacancy": {"distance_from_the_site_Å": 0.1, "neighbours": {"C": {"count": 1, "shortest_Å": 2.49, "mean_Å": 2.49}, "N": {"count": 5, "shortest_Å": 2.23, "mean_Å": 2.31}, "Ta": {"count": 10, "shortest_Å": 2.94, "mean_Å": 3.35}}, "charge_e": 1.84, "volume_Å³": 12.1, "moment_μB": 0.0}, "at_the_start": {"neighbours": {"C": {"count": 1, "shortest_Å": 2.45, "mean_Å": 2.45}, "N": {"count": 5, "shortest_Å": 2.18, "mean_Å": 2.38}, "Ta": {"count": 10, "shortest_Å": 2.97, "mean_Å": 3.48}}, "charge_e": 1.95, "volume_Å³": 12.7, "moment_μB": 0.0}, "at_the_top": {"neighbours": {"C": {"count": 1, "shortest_Å": 2.2, "mean_Å": 2.2}, "N": {"count": 3, "shortest_Å": 2.12, "mean_Å": 2.44}, "Ta": {"count": 10, "shortest_Å": 3.01, "mean_Å": 3.5}}, "charge_e": 1.91, "volume_Å³": 14.3, "moment_μB": 0.0, "atoms_near": "N 2.02 -0.61 0.20; N -1.22 -1.70 -0.61; C -1.55 1.48 0.50; Ta -0.55 2.86 -0.74; N -0.47 1.66 -2.47; N 1.27 -1.44 -2.52; C 1.42 -1.12 2.63; Ta 1.74 -2.51 1.01; Ta 2.89 0.39 1.66; Ta 3.08 -0.33 -1.49; N -1.78 -1.78 2.37; Ta -1.36 -3.09 0.81; Ta -3.11 -1.20 -1.04; Ta -0.48 -2.62 -2.29"}, "moving_most_across_the_top": "the guest", "at_the_end": {"neighbours": {"C": {"count": 2, "shortest_Å": 2.21, "mean_Å": 2.35}, "N": {"count": 3, "shortest_Å": 2.2, "mean_Å": 2.32}, "Ta": {"count": 11, "shortest_Å": 3.06, "mean_Å": 3.39}}, "charge_e": 1.82, "volume_Å³": 12.8, "moment_μB": 0.0}, "jump_Å": 2.24, "neighbours_left_behind": 7, "other_atoms_that_moved_over_1_Å": [], "band": [[0.0, 0.0], [0.3, 0.15], [0.6, 0.55], [1.1, 1.03], [1.6, 0.48], [2.1, -0.29], [2.2, -0.37]], "moved_with_spin": false, "rise_in_the_cell's_pressure_from_start_to_top_GPa": 0.15, "estimated_change_at_a_relaxed_volume_eV": {"barrier": -0.01}}}], "run_times": ["r²SCAN relaxations and elastic bands in our DFT code, for a hop into a vacancy, 4 runs (111 atoms): 32 to 45 s each on one H200.", "searches for lower electronic states, and single points in r²SCAN, PBEsol and RPBE, in our DFT code, 6 runs (111 to 112 atoms): 37 to 116 s each on one H200.", "a search for paths on the learned potential PET-MAD-S 1.6, 4 runs (111 atoms): 100 to 732 s each on 4 vCPUs (AMD EPYC).", "r²SCAN relaxations and elastic bands in our DFT code, for a hop into a vacancy, 4 runs (111 atoms): 20 to 29 s each on one H100.", "searches for lower electronic states, and single points in r²SCAN, PBEsol and RPBE, in our DFT code, 9 runs (111 to 112 atoms): 38 to 129 s each on one H100.", "r²SCAN relaxations in our DFT code, of a guest on the host's site, 4 runs (112 atoms): 247 to 925 s each on 8 vCPUs (AMD EPYC 9755, Intel Xeon).", "r²SCAN relaxation of an element's crystal in our DFT code, 2 runs (1 to 2 atoms): 11 to 22 s each on 8 vCPUs (AMD EPYC).", "PBEsol relaxation of an element's crystal in our DFT code, 2 runs (1 to 2 atoms): 8 to 14 s each on 8 vCPUs (AMD EPYC).", "RPBE relaxation of an element's crystal in our DFT code, 2 runs (1 to 2 atoms): 9 to 13 s each on 8 vCPUs (AMD EPYC)."]}